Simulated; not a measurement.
{"formula": "TiAgAuIn", "space_group": "I-4m2", "property": "magnetic moments under pressure", "method": {"name": "r²SCAN, from cells of slightly less and more volume with the shape and atoms relaxed, at 0 K", "program": "dft", "known_error": "In our tests of r²SCAN on three strongly magnetic metals, the net moment's fall with pressure was within 12% of the measured one in two of them, but three times too small in YFe₂, and in 29 crystals whose d ln m/d ln V was 1 or more, another meta-GGA found no magnetic order in half, and typically differed by a factor of two in the rest."}, "notes": ["The values leave out spin–orbit coupling."], "caution": "The crystal's structure or ground state is in some doubt; see the notes after the results.", "values": {"log_moment_slope_with_log_volume": 3.32, "hydrostatic_bulk_modulus_GPa": 118}, "structure": {"cell": {"a": 4.569, "c": 6.923}, "sites": [["Ti", "2a", 0, 0, 0], ["Ag", "2c", 0, 0.5, 0.25], ["Au", "2d", 0, 0.5, 0.75], ["In", "2b", 0, 0, 0.5]], "relaxed_in": "r²SCAN", "starting_structure": "a calculated one from the Open Quantum Materials Database"}, "ground_state": {"method": "r²SCAN", "program": "dft", "energy_above_hull_meV_per_atom": 93, "magnetic_order": "antiferromagnetic"}, "notes_on_the_results": {"notes": ["With 2% less and more volume (steps of 0.02 in ln V), and the shape and atoms relaxed, in the same magnetic order, the pressure changes by +2.49 and −2.24 GPa, which is a bulk modulus of 118 GPa. Each 1% of volume changes a by 0.31% and c by 0.38%.", "The integral of the spin density's size, which is 0.26 μB per atom, changes by −6.68% when squeezed and by +6.59% when stretched, so d ln m/d ln V is 3.32.", "The remaining notes are on the crystal's structure and ground state.", "The crystal's relaxation began in space group F-43m with 4 atoms in the primitive cell, and didn't keep that symmetry.", "Only some starts reach its moments, and DFT often gives such a metal moments that the real one lacks, so this one's may not be real."]}, "run_times": {"this_property": ["r²SCAN relaxation in a fixed cell, 7 runs (8 atoms, 640 k-points, spin-polarised, 1 step): 9 to 29 s each on 16 vCPUs, summing to 2.2 min."]}}